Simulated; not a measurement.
{"formula": "Zr2Au2In", "space_group": "P4/mbm", "property": "surface energy and work function", "of": {"face": "(1 1 0)", "terminations": ["half a plane of Zr, with 2 In at 0.83 Å beneath it as cut", "half a plane of Zr, with Au at 0.44 Å beneath it as cut"]}, "method": {"name": "r²SCAN on a slab", "program": "dft", "known_error": "In our r²SCAN tests, work functions were 0.2 eV too low on average and up to 0.7 (37 faces of 16 crystals), and five elements' mean surface energies within 21% of measurement; compounds' are untested."}, "notes": ["The surface stress is rough: in our test on one face of a metal, it went from 0.8 to 1.9 N/m with the mesh and the thickness.", "The cut leaves half of one plane on each side, and a face that ends in a whole plane can have very different values.", "The slab's two sides differ, so its energy and stress are their means, and any pair of numbers is in the order of the terminations.", "The slab is bare and stoichiometric. A learned potential (PET-OMat) chose its cut and starting positions, from which r²SCAN relaxed it, with its middle held. A reconstruction may have been missed, and no other thickness was tried.", "The values leave out spin–orbit coupling.", "The remaining notes are on the crystal's structure and ground state.", "A real form can lie above another if it is made at high pressure or temperature. DFT can also misrank two forms, as r²SCAN puts rutile above anatase, and hcp Co above bcc."], "caution": "Some of these results are doubtful; see the notes after them.", "structure": {"cell": {"a": 7.482, "c": 3.681}, "sites": [["Zr", "4g", 0.1715, 0.6715, 0], ["Au", "4h", 0.3704, 0.8704, 0.5], ["In", "2b", 0, 0, 0.5]], "relaxed_in": "r²SCAN", "starting_structure": "a calculated one from the Materials Project", "slab": {"atoms": 60, "thickness_A": 15.9, "surface_cell": {"a": 7.36, "b": 10.58, "gamma": 90.0}}}, "values": {"mean_surface_energy_J_per_m2": 1.54, "work_function_eV": [3.95, 4.23], "mean_tensile_surface_stress_averaged_over_directions_N_per_m": 2.8, "outer_atoms_move_out_from_slab_middle_A": [{"Zr": -0.51}, {"Zr": -0.54}]}, "ground_state": {"method": "r²SCAN", "program": "dft", "energy_above_hull_meV_per_atom": 45, "magnetic_order": "none"}, "notes_on_the_results": {"notes": ["Relaxed in a learned potential, the crystal itself gains a little by distorting, which may have lowered this surface energy by up to 0.12 J/m².", "The cut breaks 15.4 Zr–In (3.33 Å), 12.8 Zr–Au (2.80 to 2.93 Å), 10.3 Au–In (2.94 Å) and 3.9 Zr–Zr (3.63 to 3.68 Å) bonds per nm², for the two new faces together.", "Another cut of this face gives 1.6 J/m², as the mean of its two sides.", "Another cut of this face gives 1.64 J/m².", "The remaining notes are on the crystal's structure and ground state.", "The crystal lies 45 meV per atom above another structure of this formula, one from the Materials Project in space group P4_2/mnm."]}, "run_times": {"this_property": ["The learned potential PET-OMat, first guess at the structure, which DFT may not use (10 atoms): 8 s on 4 vCPUs (AMD EPYC).", "The learned potential PET-OMat, screening and relaxations of candidate slabs, 3 runs (at most 112 atoms): from 50 s (1 face) to 4.5 min (10 faces) on 16 vCPUs, summing to 6.5 min.", "r²SCAN relaxation in a fixed cell, 6 runs (cell with vacuum): from 35 s (20 atoms, 50 k-points, 5 steps) to 2.4 min (60 atoms, 20 k-points, 7 steps) on 16 vCPUs, summing to 7.4 min.", "r²SCAN single point, 11 runs: from 20 s (10 atoms, 1,080 k-points) to 2.1 min (60 atoms, 48 k-points, cell with vacuum) on 16 vCPUs (AMD EPYC), summing to 9.8 min.", "Together these used 6.3 vCPU-hours.", "These runs were for 6 cuts of its faces together."]}}